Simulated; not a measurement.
{"property": "migration barrier of a dopant or an impurity", "host": "TaC", "host_structure": "rock-salt", "guest": "V", "defect": "V on a site of Ta, paired with a vacancy of Ta", "definition": "The highest point of the lowest path that was found on which the guest can travel without end in at least one direction, counted from the defect's lowest form (a form is a relaxed local minimum). As for diffusion in equilibrium, the path needn't pass through that form, though a guest that starts there has to get out of it first. Only paths on which the vacancy stays within 4.5 Å of the guest's site count, so the path has any way that the vacancy needs round the guest as well as their exchange. At most one host atom may be on a site of another element, and it has to stay near the guest. It leaves out the energy to form the vacancy.", "method": "Plane-wave PAW DFT in our DFT code, on the host's r²SCAN lattice, with the supercell fixed and all atoms free. Forms were relaxed from many starts and joined by climbing-image elastic bands, in r²SCAN at 420 eV, in 128 sites with 2×2×2 k-points. In all it took 23 relaxations and 29 bands in r²SCAN. r²SCAN's barrier is from single points on the deciding structures, at 520 eV with 4×4×4 k-points. The moments were free, from one start in which none was reversed. There is no zero-point, thermal, spin–orbit or added dispersion term.", "known_errors": "r²SCAN missed 10 measured activation energies of solutes in Cu and Al by 0.23 eV on average (at worst 0.56 too low). No other host was checked. The search can miss a lower form or path. A second one, with other random starts and twice the effort, moved 3 of 97 barriers by over 0.1 eV. VASP, on the same structures, came within 0.02 eV of 18 r²SCAN barriers of closed-shell defects in hosts with a gap, on average, and 0.11 at worst.", "doubts": ["Some of these results are doubtful; see the notes after them."], "migration_barrier_eV": {"r2SCAN": 4.89}, "r2SCAN_barrier_is_for_travel": "in all three dimensions", "highest_hop_in_which_the_guest_moves": {"top_over_the_lowest_form_eV": {"r2SCAN": 3.78}, "top_over_its_own_lower_end_in_r2SCAN_as_relaxed_eV": 3.38}, "directions": {"about": "These are r²SCAN's as relaxed, and those by extent count from form A. Directions and planes are in the conventional cell, and stand for their equivalents, which together may span more dimensions than one path does. All but the lowest had a lighter search, and so are upper bounds.", "r2SCAN_barriers_by_extent_of_travel_eV": {"in all three dimensions": 4.75}}, "path": {"about": "Structures and energies here are r²SCAN's as relaxed, before the final single points, and energies count from form A. A letter stands for all of a form's copies by symmetry, and a hop may be taken either way. Up to five of the lowest forms are listed, with those on the path. Other atoms than those named may lie well off their sites.", "forms": {"A": {"r2SCAN_energy_eV": 0.0, "is": "V on a site of Ta, with a site of Ta empty 4.5 Å from its own. Nearest to the guest are 6 C at 2.17 to 2.22 Å."}, "B": {"r2SCAN_energy_eV": 0.34, "is": "V on a site of Ta, with a site of Ta empty 3.2 Å from its own. Nearest to the guest are 6 C at 2.13 to 2.29 Å."}, "C": {"r2SCAN_energy_eV": 1.98, "is": "V on a site of Ta, with a site of Ta empty 3.2 Å from its own. Nearest to the guest are 7 C at 2.08 to 2.33 Å."}, "D": {"r2SCAN_energy_eV": 2.42, "is": "V on a site of Ta, with a site of Ta empty 4.5 Å from its own. Nearest to the guest are 5 C at 2.10 to 2.22 Å."}, "E": {"r2SCAN_energy_eV": 2.47, "is": "V on a site of Ta, with a site of Ta empty 3.2 Å from its own. Nearest to the guest are 6 C at 2.13 to 2.34 Å."}}, "hops": [{"hop": 1, "between": ["B", "B"], "largest_moves": "Ta by 3.0 Å", "r2SCAN_energies_along_it_eV": [0.34, 0.85, 2.52, 4.4, 4.75, 4.07, 2.61, 0.84, 0.36], "is_the_highest": true, "its_moments_or_occupations_change_on_the_way": true}, {"hop": 2, "between": ["B", "B"], "largest_moves": "V by 2.9 Å", "r2SCAN_energies_along_it_eV": [0.34, 0.86, 2.9, 3.72, 3.16, 1.77, 0.64, 0.36]}], "a_sequence_of_hops_that_repeats": [1, 2], "at_the_highest_saddle": "Nearest to the guest are 3 C at 2.01 to 2.06 Å and 2 C at 2.33 to 2.34 Å."}, "r2SCAN_as_relaxed_by_sites_in_the_supercell_eV": {"128": 4.75}, "structures": {"about": "The cells are the host's r²SCAN ones. The atoms are those within 4.5 Å of the guest, in Å from it, as r²SCAN relaxed them. The saddle needn't lie beside the lowest form.", "space_group": "Fm-3m (225)", "conventional_cell_ang": [[4.462, 0.0, 0.0], [0.0, 4.462, 0.0], [0.0, 0.0, 4.462]], "supercell_ang": [[0.0, 8.924, 8.924], [8.924, 0.0, 8.924], [8.924, 8.924, 0.0]], "lowest_form": ["V 0.00 0.00 0.00", "C -0.01 0.00 -2.17", "C 2.21 -0.01 0.07", "C -0.01 2.21 0.07", "C -0.01 -0.01 2.22", "C -0.01 -2.22 0.07", "C -2.22 0.00 0.06", "Ta 2.19 0.00 -2.15", "Ta 0.00 2.20 -2.15", "Ta -0.01 -2.21 -2.15", "Ta -2.21 -0.01 -2.15", "Ta 2.21 2.21 0.06", "Ta 2.20 -2.22 0.06", "Ta -2.22 2.21 0.06", "Ta -2.22 -2.21 0.06", "Ta 2.15 0.00 2.32", "Ta -0.01 2.15 2.33", "Ta -0.01 -2.16 2.32", "Ta -2.16 -0.01 2.32", "C 2.22 2.23 -2.16", "C 2.22 -2.24 -2.16", "C -2.24 2.23 -2.16", "C -2.24 -2.24 -2.16", "C 2.22 2.23 2.29", "C 2.22 -2.23 2.29", "C -2.24 2.22 2.29", "C -2.23 -2.23 2.29", "Ta -0.01 -0.01 -4.43", "Ta 4.47 -0.01 0.07", "Ta -0.01 4.47 0.07", "Ta -0.01 -4.49 0.07", "Ta -4.49 0.00 0.07"], "highest_saddle": ["V 0.00 0.00 0.00", "C -2.00 0.18 -0.18", "C 0.22 -2.04 -0.18", "C 0.22 0.18 2.04", "C 0.31 0.30 -2.29", "C 0.28 2.31 -0.28", "C 2.56 -0.06 0.05", "Ta 1.91 1.28 -1.21", "Ta -2.01 0.19 2.05", "Ta 0.22 -2.03 2.03", "Ta -2.03 -2.06 -0.19", "Ta -1.96 0.20 -2.41", "Ta -1.95 2.42 -0.19", "Ta 0.31 -2.00 -2.39", "Ta 0.31 2.39 2.01", "Ta 2.47 0.23 2.09", "Ta 2.49 -2.09 -0.23", "C -2.01 -2.04 2.04", "Ta 0.08 2.59 -2.59", "C -1.98 -2.02 -2.41", "C -1.98 2.42 2.03", "C 2.46 -2.06 2.06", "C -2.04 2.44 -2.44", "C 2.47 -2.07 -2.42", "C 2.47 2.42 2.08", "Ta -4.17 0.22 -0.22", "Ta 0.25 -4.26 -0.20", "Ta 0.25 0.20 4.26", "C 2.47 2.61 -2.61"]}, "notes_on_the_results": {"doubts": ["The lowest form has the vacancy as far from the guest as the definition allows, so they may repel, and be kept together only by the definition. r²SCAN's barrier counts from a separation of 4.5 Å, and leaves out any work to bring the vacancy there."]}, "warnings_in_any_run_including_those_set_aside": {"cutoff_below_recommended": "The cutoff of 420 eV is below the recommended 500 eV.", "lost_moment": "An atom or the cell lost its initial magnetic moment.", "changed_spin": "The magnetic moment of an atom or the cell changed by 0.8 Bohr magnetons between two SCF runs.", "neb_end_point": "The last end point has a residual force of 0.153 eV/Å, so the barrier from this end point is underestimated.", "neb_electronic_states": "The barrier may be based on energies from two different electronic states.", "changed_orbitals": "An atom's p, d or f electrons moved to other orbitals or atoms between two SCF runs."}, "run_times": ["a stretch of the search, which is many r²SCAN relaxations and elastic bands, in our DFT code, 5 runs (127 atoms): 5,251 to 6,707 s each on 32 vCPUs (AMD EPYC).", "r²SCAN single point, at the higher cutoff and on the finer mesh, in our DFT code, 3 runs (127 atoms): 580 to 739 s each on 16 vCPUs (AMD EPYC).", "r²SCAN single point, at the higher cutoff and on the finer mesh, in our DFT code, 3 runs (127 atoms): 417 to 542 s each on 32 vCPUs (AMD EPYC)."]}